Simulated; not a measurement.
{"formula": "Nb3S4", "space_group": "P6_3/m", "property": "relaxed structure and formation energy", "method": {"name": "r²SCAN", "program": "dft", "known_error": "On compounds other than oxides and halides in our tests, it missed measured formation enthalpies by 0.06 eV per atom and volumes by 1.6% on average. Its competing phases and elements may have used any of our builds. Put on one zero, their energies agreed within 0.13 meV per atom in nine of ten, but about one magnetic run in fifty ended in another state."}, "notes": ["A learned potential took the relaxation's first steps, and DFT finished it. No distortion of lower symmetry was looked for, except any that an order of spins or orbitals brings, so the crystal may be unstable against one.", "The hull is built from a list of measured and predicted phases of these elements, in the same method. Most of those were relaxed by a learned potential and then loosely by DFT, which in a few left the potential's cell as it was.", "In our tests the cohesive energies of 22 transition metals missed by 0.4 eV per atom on average, and a compound carries its elements' errors in proportion.", "The states at the Fermi level are averaged over about 0.1 eV.", "A label such as S1 counts that element's sites, in the structure's order.", "The formation energy is relative to bcc Nb and orthorhombic S₈."], "structure": {"cell": {"a": 9.647, "c": 3.385}, "sites": [["Nb", "6h", 0.4851, 0.1117, 0.25], ["S", "2c", "1/3", "2/3", 0.25], ["S", "6h", 0.3461, 0.2881, 0.25]], "relaxed_in": "r²SCAN", "before_relaxation": {"source": "a calculated one from the Materials Project", "space_group": "P6_3/m", "cell": {"a": 9.675, "c": 3.41}, "sites": [["Nb", "6h", 0.4852, 0.1121, 0.25], ["S", "2c", "1/3", "2/3", 0.25], ["S", "6h", 0.3461, 0.2885, 0.25]]}}, "values": {"formation_energy_eV_per_atom": -1.303, "energy_above_hull_meV_per_atom": 0, "cohesive_energy_eV_per_atom": 5.75, "band_gap_eV": 0.0, "states_at_fermi_level_per_eV_per_atom": 0.48, "unenhanced_sommerfeld_coefficient_mJ_per_K2_per_mol_of_atoms": 1.13, "density_g_per_cm3": 4.95, "volume_Å3_per_atom": 19.49, "magnetic_order": "none", "dimensions_of_bonding": 3, "is_polar": false, "nearest_neighbours_Å": {"Nb–S": 2.46}, "neighbours": {"Nb": "6 S at 2.46 to 2.64 Å and 2 Nb at 2.87 Å [NbS₆ octahedron, angles 80 to 109°]", "S1": "6 Nb at 2.60 Å", "S2": "4 Nb (2 at 2.46, 1 at 2.49 and 1 at 2.64 Å)"}, "lowest_mixture_of_other_formulas": [{"formula": "Nb2S3", "space_group": "P6_322", "share_of_atoms": 0.915, "formation_energy_eV_per_atom": -1.341, "structure_is_from": "our own calculations"}, {"formula": "Nb14S5", "space_group": "Pnma", "share_of_atoms": 0.085, "formation_energy_eV_per_atom": -0.649, "structure_is_from": "the Materials Project"}], "energy_above_that_mixture_meV_per_atom": -21}, "measured": ["Measured: Sommerfeld coefficient 1.94 mJ/(K²·mol of atoms).", "Measured: band gap 0 eV (a metal, no gap)."], "notes_on_the_results": {"notes": ["Through its 6 S, Nb shares faces with 2 Nb, edges with 4 Nb, and corners with 8 Nb (Nb–S–Nb 127 to 135°).", "Learned potentials relaxed some other structures of this formula and put them higher, and DFT didn't calculate them. The nearest are in space groups C2/m and P-3m1, and are estimated to lie about 70 and 85 meV per atom higher.", "The relaxed crystal is itself among the listed phases, one from the Materials Project, and the Materials Project or the COD lists a sample in its space group.", "No lower state came from starting with parallel spins."]}, "run_times": {"relaxation_and_ground_state": ["r²SCAN single point, 2 runs (14 atoms): 9 s (176 k-points, light settings) and 15 s (63 k-points, spin-polarised) on 4 vCPUs (AMD EPYC).", "r²SCAN single point, 3 runs (14 atoms): from 7 s (176 k-points, spin-polarised, light settings) to 11 s (375 k-points) on 16 vCPUs, summing to 26 s.", "r²SCAN relaxation (14 atoms, 176 k-points, 7 steps): 9 s on 16 vCPUs (AMD EPYC).", "r²SCAN single point with band energies (14 atoms, 192 k-points, bands at 122 k-points): 11 s on 16 vCPUs (AMD EPYC).", "Together these used 14 vCPU-minutes."]}}